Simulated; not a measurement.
{"formula": "Hg4ZnTe5", "space_group": "R3m", "property": "Seebeck coefficient against doping and temperature", "of": {"carriers": "holes"}, "method": {"name": "Boltzmann equation at a constant relaxation time, on r²SCAN's bands with spin–orbit coupling and without rVV10", "program": "The DFT code and BoltzTraP2 26.3.1", "known_error": "In our tests on six undoped semimetals at 300 K, it had the wrong sign in four, and missed the measured coefficients by 9 to 177 μV/K. In later tests with the DFT code on ScAs and WSi₂, whose bands overlap by over 1 eV, it had the right signs, and missed their small coefficients by up to 7 μV/K. In our tests on 18 doped crystals with gaps under 1 eV in r²SCAN, it missed 76 measured coefficients by 24 μV/K in the median, and nine in ten by under 100. Our checks add no k-points between the lines that a note describes, so a value can occasionally be off by several times what they show, above all where many bands cross near an edge, as in a supercell. The valence and conduction bands come so close near the Fermi level that the interpolation may not follow them, which our checks wouldn't show. That can put the mean conductivities about 10% off, the first set's mean coefficients about 10% or 10 μV/K, whichever is more, and the other values perhaps further."}, "notes": ["Each mass is that of one parabolic band with as many holes and the same conductivity or Seebeck coefficient. Those are of the holes alone, and count the undoped crystal's own among them.", "The values without an axis are for grains of all orientations side by side.", "While one sign of carrier conducts, the coefficient depends on how the relaxation time changes with energy, and not on its length. The second set of values has scattering in proportion to the density of states, which in doped crystals missed measurements by more, nearly always falling short, and sometimes had the wrong sign. Among undoped semimetals it had the measured sign in CoSi, NbP, NbAs, TaAs and ScAs, but on r²SCAN's bands not in Fe₂VAl.", "Doping only moves the Fermi level in the static crystal's bands, which is crude at 10²¹ per cm³. Phonon drag and polarons are left out, and whether the crystal can be so doped or so heated isn't calculated."], "caution": "Some of these results are doubtful; see the notes after them.", "structure": {"cell": {"a": 4.548, "c": 55.91}, "sites": [["Hg", "3a", 0, 0, 0], ["Hg", "3a", 0, 0, 0.1967], ["Hg", "3a", 0, 0, 0.4015], ["Hg", "3a", 0, 0, 0.5984], ["Zn", "3a", 0, 0, 0.7998], ["Te", "3a", 0, 0, 0.1462], ["Te", "3a", 0, 0, 0.3513], ["Te", "3a", 0, 0, 0.5482], ["Te", "3a", 0, 0, 0.7527], ["Te", "3a", 0, 0, 0.9497]], "relaxed_in": "r²SCAN+rVV10", "starting_structure": "a calculated one from the Materials Project"}, "values": {"net_doping_per_cm3": [1e+18, 1e+19, 1e+20, 1e+21], "seebeck_coefficient_microvolt_per_K": {"300 K": [-10, 128, 71, 26], "600 K": [-53, 42, 128, 53], "900 K": [-57, -12, 154, 78]}, "seebeck_coefficient_with_scattering_by_density_of_states_microvolt_per_K": {"300 K": [-110, -76, 26, 2], "600 K": [-89, -113, -29, 11], "900 K": [-75, -90, -95, 18]}, "seebeck_coefficient_by_axis_microvolt_per_K": {"a": {"300 K": [2, 134, 66, 25], "600 K": [-39, 57, 124, 52], "900 K": [-45, 2, 153, 78]}, "c": {"300 K": [-64, 91, 105, 30], "600 K": [-102, -25, 153, 57], "900 K": [-93, -63, 159, null]}}, "conductivity_over_relaxation_time_1e18_per_ohm_m_s": {"300 K": [0.53, 0.91, 4.5, 32], "600 K": [1.4, 1.3, 4.4, 32], "900 K": [2.6, 2.3, 4.4, 31]}, "conductivity_over_relaxation_time_by_axis_1e18_per_ohm_m_s": {"a": {"300 K": [0.65, 1.2, 5.8, 39], "600 K": [1.7, 1.6, 5.6, 38], "900 K": [2.9, 2.7, 5.5, 38]}, "c": {"300 K": [0.29, 0.38, 1.8, 19], "600 K": [0.97, 0.74, 2.0, 19], "900 K": [1.9, 1.6, 2.3, 18]}}, "undoped_seebeck_coefficient_microvolt_per_K": {"300 K": -51, "600 K": -62, "900 K": -61}, "undoped_seebeck_coefficient_with_scattering_by_density_of_states_microvolt_per_K": {"300 K": -103, "600 K": -85, "900 K": -73}, "undoped_seebeck_coefficient_by_axis_microvolt_per_K": {"a": {"300 K": -40, "600 K": -49, "900 K": -50}, "c": {"300 K": -97, "600 K": -107, "900 K": -95}}, "undoped_conductivity_over_relaxation_time_1e18_per_ohm_m_s": {"300 K": 0.57, "600 K": 1.5, "900 K": 2.6}, "undoped_conductivity_over_relaxation_time_by_axis_1e18_per_ohm_m_s": {"a": {"300 K": 0.69, "600 K": 1.7, "900 K": 3.0}, "c": {"300 K": 0.33, "600 K": 1.0, "900 K": 1.9}}, "undoped_carriers_of_each_sign_per_cm3": {"300 K": 1.3e+18, "600 K": 4.6e+18, "900 K": 1e+19}, "fermi_level_below_the_valence_band_top_eV": {"300 K": [-0.01, 0.04, 0.16, 0.51], "600 K": [-0.06, -0.01, 0.14, 0.5], "900 K": [-0.1, -0.06, 0.1, 0.48]}, "conductivity_mass_in_electron_masses": {"300 K": [0.27, 0.34, 0.63, 0.88], "600 K": [0.47, 0.5, 0.65, 0.89], "900 K": [0.6, 0.61, 0.69, 0.9]}, "seebeck_mass_in_electron_masses": {"300 K": [0.28, 0.32, 0.53, 0.87], "600 K": [0.43, 0.44, 0.57, 0.89], "900 K": [0.54, 0.54, 0.62, 0.91]}, "highest_power_factor_over_relaxation_time_1e10_W_per_m_K2_s": {"300 K": 2.4, "600 K": 8.8, "900 K": 19}, "doping_at_that_power_factor_per_cm3": {"300 K": 3e+20, "600 K": 1e+21, "900 K": 1e+21}, "seebeck_coefficient_at_that_power_factor_microvolt_per_K": {"300 K": 48, "600 K": 53, "900 K": 78}, "with_a_coefficient_of_at_least_100_microvolt_per_K": {"highest_power_factor_over_relaxation_time_1e10_W_per_m_K2_s": {"300 K": 2.2, "600 K": 8.4, "900 K": 18}, "doping_at_that_power_factor_per_cm3": {"300 K": 4e+19, "600 K": 2e+20, "900 K": 5e+20}, "seebeck_coefficient_at_that_power_factor_microvolt_per_K": {"300 K": 100, "600 K": 100, "900 K": 101}}, "overlap_of_these_bands_eV": 0.01}, "ground_state": {"method": "r²SCAN+rVV10", "program": "dft", "energy_above_hull_meV_per_atom": 14, "magnetic_order": "none"}, "notes_on_the_results": {"notes": ["The undoped crystal's own electrons and holes change the coefficient by 10 μV/K or more up to 10¹⁹ per cm³ at 300 K, up to 10¹⁹ at 600 K and up to 10²⁰ at 900 K, and the second set's often at heavier doping and lower temperature too. Those values, of which some even have their sign reversed, hang on the overlap, and on giving electrons and holes the same relaxation time. r²SCAN can close a real gap.", "The bands have an overlap of 0.01 eV, against a gap or overlap of under 0.05 eV without spin–orbit coupling. A narrow gap or an overlap can change much with the method, and these results with it.", "The sums count the calculated bands' states within 1.2 eV of the band edges, with BoltzTraP2's limit on the Fermi function's argument (fd._FD_XMAX) set to 60. For the second set, our script finds the mean squared velocity at each energy in bins of 0.005 meV, on up to eight randomly shifted k-meshes.", "BoltzTraP2 interpolated the bands from 231 k-points that symmetry leaves distinct, and misses further points near the edges by about 1 meV. The crystal's lattice planes lie up to 18.6 Å apart, so each k-point near a band edge was put on a line of 16 across the zone, at right angles to those planes. As a check, the sums were repeated with lines of half as many, and with a Fourier series that is smoother from one line to the next, and on a coarser mesh of the interpolated bands, each time with other random shifts. That changes the given tables of Seebeck coefficients and conductivities by 4% or less, with a coefficient's size taken as at least 86 μV/K and at most 500. Any that it changes by over 5%, or doesn't give, is null, as is an axis's coefficient wherever its conductivity is. So is any mass or power factor that rests on one, or itself changes by over 10%, or whose best doping isn't settled.", "If the real crystal has a gap, even HSE06 may leave it too narrow or closed, since the structure was relaxed without one, which can move the bonds that set it.", "The undoped values hang on the overlap, and the coefficient above all on the assumption that electrons and holes have the same relaxation time.", "The highest power factor is sought among the dopings of 10¹⁷ to 10²¹ per cm³ that give the coefficient the carriers' own sign, and leave the Fermi level within 0.5 eV of the overlap. At 600 and 900 K it is still rising at one of those limits. At 300, 600 and 900 K its coefficient is under 100 μV/K in size, so the carriers' own conduction of heat would leave a poor thermoelectric.", "The remaining notes are on the crystal's structure and ground state.", "The ground state's bands, in r²SCAN+rVV10, touch or overlap only slightly, and that functional can close a real gap."]}, "run_times": {"this_property": ["r²SCAN single point (10 atoms, 25 k-points): 7 s on 4 vCPUs (Intel Xeon 6975P-C).", "r²SCAN single point (10 atoms, 289 k-points): 23 s on 4 vCPUs (AMD EPYC).", "r²SCAN single point with band energies, 2 runs (10 atoms, 169 k-points): 22 s (bands at 88 k-points) and 34 s (bands at 266 k-points) on 16 vCPUs (AMD EPYC).", "r²SCAN single point with band energies (10 atoms, 169 k-points, bands at 3 k-points): 23 s on 4 vCPUs (AMD EPYC).", "r²SCAN+SOC single point with band energies, 4 runs (10 atoms, 196 k-points): from 24 s (bands at 8 k-points) to 50 s (bands at 51 k-points) on 16 vCPUs (AMD EPYC), summing to 2.5 min.", "r²SCAN+SOC single point with band energies (10 atoms, 196 k-points, bands at 161 k-points): 4.4 min on 16 vCPUs (Intel Xeon).", "BoltzTraP2, band interpolation and Boltzmann transport, 4 runs (10 atoms, 26 bands): from 84 s to 2.4 min (both of those: 231 irreducible k-points) on 4 vCPUs (Intel Xeon), summing to 7.0 min.", "Together these used 2.6 vCPU-hours."]}}